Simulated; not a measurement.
{"formula": "BaPtAl2", "space_group": "Cmcm", "property": "relaxed structure and formation energy", "method": {"name": "r²SCAN", "program": "dft", "known_error": "On alloys and other crystals with few anions or none in our tests, it missed measured formation enthalpies by 0.05 eV per atom and volumes by 1.5% on average. Its competing phases and elements may have used any of our builds. Put on one zero, their energies agreed within 0.13 meV per atom in nine of ten, but about one magnetic run in fifty ended in another state."}, "notes": ["A learned potential took the relaxation's first steps, and DFT finished it. No distortion of lower symmetry was looked for, except any that an order of spins or orbitals brings, so the crystal may be unstable against one.", "The values with spin–orbit coupling rest on a further run, with no atom moved. All the others leave it out.", "The hull is built from a list of measured and predicted phases of these elements, in the same method. Most of those were relaxed by a learned potential and then loosely by DFT, which in a few left the potential's cell as it was.", "In our tests the cohesive energies of 22 transition metals missed by 0.4 eV per atom on average, and a compound carries its elements' errors in proportion.", "The states at the Fermi level are averaged over about 0.1 eV.", "The formation energy is relative to bcc Ba, fcc Pt and fcc Al.", "Our list of phases has no other structure of this formula, so none was compared."], "values": {"formation_energy_eV_per_atom": -0.859, "energy_above_hull_meV_per_atom": 0, "cohesive_energy_eV_per_atom": 4.58, "band_gap_eV": 0.0, "states_at_fermi_level_per_eV_per_atom": 0.54, "unenhanced_sommerfeld_coefficient_mJ_per_K2_per_mol_of_atoms": 1.28, "density_g_per_cm3": 6.55, "volume_Å3_per_atom": 24.49, "magnetic_order": "none", "formation_energy_with_spin_orbit_eV_per_atom": -0.852, "band_gap_with_spin_orbit_eV": 0.0, "states_at_fermi_level_with_spin_orbit_per_eV_per_atom": 0.53, "dimensions_of_bonding": 3, "is_polar": false, "nearest_neighbours_Å": {"Pt–Al": 2.55, "Ba–Pt": 3.28}, "neighbours": {"Ba": "3 Pt (1 at 3.28 and 2 at 3.64 Å), 10 Al (2 at 3.59, 4 at 3.65 and 4 at 3.86 Å) and 2 Ba at 3.82 Å", "Pt": "6 Al (2 at 2.55 and 4 at 2.57 Å) and 3 Ba (1 at 3.28 and 2 at 3.64 Å)", "Al": "3 Pt (1 at 2.55 and 2 at 2.57 Å), 3 Al at 2.75 Å and 5 Ba (1 at 3.59, 2 at 3.65 and 2 at 3.86 Å)"}, "lowest_mixture_of_other_formulas": [{"formula": "BaPt2Al5", "space_group": "Immm", "share_of_atoms": 0.471, "formation_energy_eV_per_atom": -0.866, "structure_is_from": "OQMD"}, {"formula": "BaPtAl", "space_group": "P2_13", "share_of_atoms": 0.397, "formation_energy_eV_per_atom": -0.92, "structure_is_by_analogy": true}, {"formula": "Ba4Al5", "space_group": "P6_3/mmc", "share_of_atoms": 0.132, "formation_energy_eV_per_atom": -0.292, "structure_is_from": "the Materials Project"}], "energy_above_that_mixture_meV_per_atom": -48}, "structure": {"cell": {"a": 4.276, "b": 12.459, "c": 7.355}, "sites": [["Ba", "4c", 0, 0.0421, 0.25], ["Pt", "4c", 0, 0.7788, 0.25], ["Al", "8f", 0, 0.3087, 0.063]], "relaxed_in": "r²SCAN", "before_relaxation": {"source": "a calculated one from the Alexandria database", "space_group": "Cmcm", "cell": {"a": 4.28, "b": 12.489, "c": 7.394}, "sites": [["Ba", "4c", 0, 0.0439, 0.25], ["Pt", "4c", 0, 0.7795, 0.25], ["Al", "8f", 0, 0.312, 0.0614]]}}, "notes_on_the_results": {"notes": ["The relaxed crystal is itself among the listed phases, one built by analogy with a form of BaPtIn₂.", "No moments survive from a start with parallel spins."]}, "run_times": {"relaxation_and_ground_state": ["The learned potential PET-MAD, first guess at the structure, which DFT may not use (8 atoms): 9 s on 4 vCPUs (AMD EPYC).", "r²SCAN single point, 4 runs (8 atoms): from 9 s (162 k-points, light settings) to 19 s (480 k-points) on 4 vCPUs (AMD EPYC), summing to 55 s.", "r²SCAN relaxation (8 atoms, 225 k-points, 6 steps): 10 s on 16 vCPUs (AMD EPYC).", "r²SCAN single point with band energies (8 atoms, 240 k-points, bands at 208 k-points): 8 s on 16 vCPUs (AMD EPYC).", "r²SCAN single point with density of states (8 atoms, 96 k-points, 768-point k-mesh for the density of states): 14 s on 4 vCPUs (AMD EPYC).", "r²SCAN+SOC single point with density of states (8 atoms, 96 k-points, 768-point k-mesh for the density of states): 21 s on 16 vCPUs (AMD EPYC).", "Together these used 16 vCPU-minutes."]}}